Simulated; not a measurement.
{"formula": "BN", "space_group": "F-43m", "property": "vacancy", "of": {"defect": "N vacancy", "charge": 0}, "method": {"name": "r²SCAN supercell, relaxed in a fixed cell", "program": "our DFT code", "known_error": "In 25 pure metals the vacancy's energy was 0.3 eV from the measured one on average and up to 1.1 eV off, and five vacancies other than O's in compounds with a gap were 0.2 to 1.1 eV too low; no alloy or metallic compound was checked, and of magnetic compounds only two oxides, whose O vacancies were 0.3 and 0.9 eV too high."}, "notes": ["It is in a supercell of 128 atoms that repeats every 10.2 Å.", "In the compound the chemical potential of N is at most its element's, and wherever it is lower, the vacancy costs less by as much.", "Only the neutral defect was calculated, though in a crystal with a gap a charged one may cost less.", "The remaining notes are on the crystal's structure and ground state.", "The measured crystal that matches it was made under high pressure, and may be only metastable at normal pressure.", "A real form can lie above another if it is made at high pressure or temperature. DFT can also misrank two forms, as r²SCAN puts rutile above anatase, and hcp Co above bcc.", "The gap in r²SCAN is typically 20 to 30% too narrow, by our tests."], "caution": "Some of these results are doubtful; see the notes after them.", "structure": {"cell": {"a": 3.61}, "sites": [["B", "4a", 0, 0, 0], ["N", "4c", 0.25, 0.25, 0.25]], "relaxed_in": "r²SCAN", "starting_structure": "a measured one from the Crystallography Open Database"}, "values": {"formation_energy_with_its_atom_put_in_its_element_eV": 8.44, "the_same_with_no_atom_moved_eV": 8.56, "element_as": "N₂ molecules", "change_of_net_moment_muB": 1.0, "is_lower_by_another_search": true}, "ground_state": {"method": "r²SCAN", "program": "our DFT code", "energy_above_hull_meV_per_atom": 59, "magnetic_order": "none"}, "notes_on_the_results": {"notes": ["Relaxing moves the nearest atoms: 4 B by 0.05 Å outwards on average.", "The crystal's gap in r²SCAN is 5.00 eV, and the vacancy leaves 1.0 electrons in it, about 0.4 eV above the valence band (from 0.1 to 0.5 eV in this cell), and 1.0 electrons in it, about 4.6 eV above the valence band (from 4.5 to 4.9 eV in this cell), and 2.0 empty states in it, about 4.8 eV above the valence band (from 4.5 to 4.9 eV in this cell).", "A learned potential (PET-OMat) gave DFT its first guess, and found no other low minimum by pushing the atoms around this vacancy.", "Our separate study of its charges, by VASP in the same functional, gave the neutral vacancy 8.05 eV against its element. So a lower form may have been missed here, though that study's supercell and single k-point may account for a few tenths of an eV.", "The remaining notes are on the crystal's structure and ground state.", "The crystal lies 59 meV per atom above another structure of this formula, a measured one (COD 9008997) in space group P6_3/mmc, whose strongest bonds, judged by their lengths, form layers."]}, "run_times": {"this_property": ["The learned potential PET-OMat, relaxations of a supercell with a vacancy (127 atoms, 1 defect position): 79 s on 16 vCPUs (AMD EPYC).", "Our DFT code, r²SCAN relaxation in a fixed cell, 3 runs (2×2×2 k-mesh): from 43 s (127 atoms, spin-polarised, 3 steps) to 90 s (127 atoms, 5 steps) on 16 vCPUs (AMD EPYC), summing to 3.2 min.", "Our DFT code, r²SCAN single point, 4 runs (127 atoms, spin-polarised): from 19 s (2×2×2 k-mesh) to 46 s (3×3×3 k-mesh) on 16 vCPUs (AMD EPYC), summing to 1.8 min.", "Our DFT code, r²SCAN single point, 2 runs (2 atoms): 1 s (8×8×8 k-mesh) and 1 s (12×12×12 k-mesh) on 4 vCPUs (AMD EPYC).", "Together these used 1.7 vCPU-hours.", "Its runs, timed or not, include those on the perfect crystal, but not any shared ones behind its element's energy."]}}